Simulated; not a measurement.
{"formula": "K3SbSe4", "space_group": "R3c", "property": "Bader charges", "method": {"name": "r²SCAN+rVV10, with Bader's analysis of the density", "program": "our DFT code", "known_error": "In our tests on over 100 crystals, our DFT code's and VASP's mean charges of an element differed by 0.01 e in the median, and by about 0.3 e at most, in perchlorates, where our DFT code's match a calculation with all the electrons."}, "notes": ["A Bader charge is not an oxidation state: in a salt it's usually smaller, and in an alloy it also counts how the atoms share the space.", "Our own script averages the atoms' charges, and gives any maximum of the density on a bond between two like atoms of a non-metal or metalloid to those atoms.", "The values leave out spin–orbit coupling.", "The remaining notes are on the crystal's structure and ground state.", "The gap in r²SCAN+rVV10 is typically 20 to 30% too narrow, by our tests."], "values": {"mean_charges_e": {"K": 0.81, "Sb": 1.18, "Se": -0.9}, "mean_basin_volumes_Å3": {"K": 22.0, "Sb": 21.9, "Se": 40.8}}, "structure": {"cell": {"a": 11.426, "c": 13.335}, "sites": [["K", "18b", 0.0058, 0.4723, 0], ["Sb", "6a", 0, 0, 0.0069], ["Se", "6a", 0, 0, 0.3202], ["Se", "18b", 0.0951, 0.5296, 0.735]], "relaxed_in": "r²SCAN+rVV10", "starting_structure": "a measured one from the Crystallography Open Database"}, "ground_state": {"method": "r²SCAN+rVV10", "program": "our DFT code", "energy_above_hull_meV_per_atom": 0, "magnetic_order": "none"}, "run_times": {"this_property": ["Our DFT code, r²SCAN+rVV10 single point with Bader charges (16 atoms, 108 k-points): 17 s on 16 vCPUs (AMD EPYC)."]}}